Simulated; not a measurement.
{"formula": "GaAlO3", "space_group": "R32", "property": "point defect", "of": {"defect": "Ga on Al's site"}, "method": {"name": "DD-RSH-CAM supercell at one k-point, with the atoms relaxed from where r²SCAN left them after a search in PBEsol, and corrected for its size, with r²SCAN's changes of energy in a larger supercell of 190 atoms", "program": "VASP 6.6.1, with our DFT code for the band gap and the permittivities, and pydefect 0.10.1 for the correction", "known_error": "This sort of defect wasn't checked systematically, but donors' levels deeper than 0.1 eV were 0.4 eV from measured ones on average, and anion vacancies' 0.2 eV; those tests had no larger supercell and no relaxation in the hybrid."}, "notes": ["Charges from +2 to −2 were calculated, in a supercell of 80 atoms whose images lie 9.8 Å apart. There, at one mean-value k-point, away from Γ, VASP relaxed 23 defect structures with PBEsol, and then, with r²SCAN, the best at each charge that the defect held. A relaxation stops, often at its first step in the second functional, once it is predicted to gain under 4 meV more in the first or 8 meV in the second, and that gain is counted. One that runs out of steps may have up to 50 meV left. The size correction (after Kumagai and Oba) uses a static permittivity of 10.7 to 14.9 by axis.", "An electron that might trap itself beside it wasn't sought. This Ga has no valence electron left to give once the defect's charge is 0, so at +2 the further holes are on the host's atoms, some of which may have formed a new bond. Only the nearest neighbours are listed, so longer bonds may be left out.", "In our tests on nine oxides of Zn, Cd or main-group metals, DD-RSH-CAM's gap was always wider than the measured one, by 0.7 eV on average. So this gap may be too wide, and levels may lie nearer one edge or both than is given.", "The remaining notes are on the crystal's structure and ground state.", "The gap in r²SCAN is typically 20 to 30% too narrow, by our tests."], "caution": "Some of these results are doubtful; see the notes after them.", "values": {"host_band_gap_eV": 7.68, "stable_charges": null, "transition_levels": [{"charges": "+2/+1", "above_valence_band_eV": null, "below_conduction_band_eV": null}, {"charges": "+1/0", "above_valence_band_eV": null, "below_conduction_band_eV": null}]}, "structure": {"cell": {"a": 4.876, "c": 13.212}, "sites": [["Ga", "6c", 0, 0, 0.1043], ["Al", "6c", 0, 0, 0.3971], ["O", "9d", 0.3165, 0, 0], ["O", "9e", 0.7055, 0, 0.5]], "relaxed_in": "r²SCAN", "starting_structure": "an ordered model of a disordered alloy, made by putting other elements into a structure from the Materials Project or the Crystallography Open Database and relaxing it with the learned potential PET-OMat"}, "ground_state": {"method": "r²SCAN", "program": "our DFT code", "energy_above_hull_meV_per_atom": 20, "magnetic_order": "none"}, "notes_on_the_results": {"notes": ["VASP then relaxed the perfect cell and three of the defect's structures in DD-RSH-CAM, on the same lattice. The perfect cell's atoms moved by up to 0.01 Å, which gained 0.02 eV, and the defect's structures were given the same moves beforehand. The valence-band top is the perfect cell's highest level, moved by r²SCAN's step from its k-point to the true top. The gap of 7.68 eV is DD-RSH-CAM's by our DFT code on r²SCAN's structure, plus the 0.03 eV by which relaxing widened it at the cell's k-point. DD-RSH-CAM's share of exact exchange falls from 100% at short range to 29% at long range, which is the inverse of the crystal's electronic permittivity, and is half way between at 0.3 Å.", "The study in r²SCAN has these doubts. A hole traps itself beside it by 0.83 eV, and in the perfect crystal by 0.76 eV, so the defect hardly binds it, and the energy and levels at a charge of +1 aren't counted. The hybrid started only from its structures, so a level beside a charge of +1 isn't settled here either.", "With r²SCAN, VASP also relaxed the states that are stable or nearly so in a larger supercell, of 190 atoms whose images lie 13.0 Å apart, and corrected them likewise. That changed their energies by −0.02 eV at +1 and 0.00 eV at 0. DD-RSH-CAM wasn't run in that cell, and its energies at those charges are given the same changes.", "As the Fermi level rises through the gap, the defect's charge seems to go from +2 to +1, then 0. (+2/+1) isn't settled, and came out 0.80 eV above the valence-band top and 6.88 eV below the conduction-band bottom. (+1/0) isn't settled, and came out 1.70 eV above the valence-band top and 5.98 eV below the conduction-band bottom. No negative state was found to be stable in the gap.", "Counting from the valence-band top, the study from r²SCAN's energies, in HSE06's gap of 6.0 eV, has (+1/0) at 0.83 eV. That puts (+1/0) 5.19 eV below HSE06's conduction-band bottom. That study's energy at a charge of +1 isn't plain r²SCAN's, whose self-interaction tends to spread a carrier. The trapped hole's energy is taken from its orbital, as calculated in the same structure without that carrier. Not all of that study's levels are settled.", "At a charge of 0, it has 6 O at 1.90 to 2.05 Å, where Al had 6 O at 1.87 to 1.98 Å. At a charge of +1, with one unpaired electron and 82% of the atoms' spin on one O, it has 6 O at 1.90 to 2.19 Å, where Al had 6 O at 1.87 to 1.98 Å. At a charge of +2, it has 6 O at 1.81 to 2.15 Å, where Al had 6 O at 1.87 to 1.98 Å, and lies 0.3 Å off the site, and one O atom has moved 0.8 Å off its site.", "The defect's own relaxation in DD-RSH-CAM gained 0.09 eV at +2, 0.05 eV at +1 and 0.02 eV at 0. With self-interaction taken out, the study in r²SCAN traps a hole 0.83 eV from the valence-band top, at a charge of +1. Methods can differ by half an eV or more on such a carrier, even on one structure.", "The following capture's numbers are only for information, and aren't settled, since its level isn't. At a charge of +1 the defect can capture an electron from the conduction-band bottom, which frees 5.98 eV. The atoms then move, by 2.5 amu^½ Å in mass-weighted distance, and give 1.45 eV to phonons, so the emission peaks at 4.53 eV. Of that relaxation, 0.12 eV is the correction for the cell's size, mostly for the ions' polarisation beyond it. The motion and its forces are only those within the cell. By the forces that set off that motion, the phonons' mean energy is 63 meV, and so the Huang–Rhys factor is 23. That makes the band 0.71 eV wide at half its height in the cold, and 0.78 eV at 300 K. The two states' parabolas cross 3.5 eV up, which is the classical barrier to capture without light. Any error in DD-RSH-CAM's gap passes into these energies."]}, "run_times": {"this_property": ["Our DFT code, r²SCAN DFPT permittivity and Born charges with their ground state (10 atoms, 100 k-points, further k-points of its own for the field's response): 13 s on 4 vCPUs (AMD EPYC).", "Our DFT code, RPA@r²SCAN dielectric matrix at one q-point with its ground state (10 atoms, 9 k-points, 814 empty bands, 150 eV screening cutoff): 17 s on 4 vCPUs (AMD EPYC).", "Our DFT code, DD-RSH-CAM single point (10 atoms, 4×4×4 k-mesh): 12 s on 16 vCPUs (AMD EPYC).", "Our DFT code, DD-RSH-CAM's screened stand-in single point with band energies (10 atoms, 4×4×4 k-mesh, bands at 3 k-points): 25 s on 16 vCPUs (AMD EPYC).", "Our DFT code, r²SCAN single point (10 atoms, 100 k-points): 5 s on 4 vCPUs (AMD EPYC).", "Our DFT code, HSE06 single point with band energies (10 atoms, 4×4×4 k-mesh, bands at 3 k-points): 18 s on 16 vCPUs (AMD EPYC).", "Our DFT code, r²SCAN single point with band energies (10 atoms, 6×6×6 k-mesh, bands at 4 k-points): 8 s on 4 vCPUs (AMD EPYC).", "Our DFT code, r²SCAN DFPT Γ-point phonons, permittivity and Born charges with their ground state (10 atoms, 100 k-points, further k-points of its own for the field's response): 11 s on 16 vCPUs (AMD EPYC).", "pydefect, finite-size charge corrections, 32 runs: 2 to 4 s each on 4 vCPUs (AMD EPYC), summing to 87 s.", "Its runs, timed or not, include those on the perfect crystal, and the semilocal search for the defect's structures."]}}